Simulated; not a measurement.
{"formula": "CuMgPdF6", "space_group": "P4_2nm", "property": "magnetic ground state among collinear orders", "method": {"name": "r²SCAN", "program": "dft", "known_error": "On insulators without a U in our tests, it told rightly whether a magnet has a net moment or is an antiferromagnet in 124 of 135, missed measured ordered moments by 0.4 μB on average, and gave an order to 9 of 22 that really have none. Its competing phases and elements may have used any of our builds. Put on one zero, their energies agreed within 0.13 meV per atom in nine of ten, but about one magnetic run in fifty ended in another state."}, "notes": ["The moments are spins alone, and a site's is that within a sphere whose radius is about 0.4 of its atom's shortest bond.", "A label such as F1 counts that element's sites, in the structure's order."], "caution": "Some of these results are doubtful; see the notes after them.", "structure": {"cell": {"a": 4.722, "c": 9.682}, "sites": [["Cu", "2a", 0, 0, 0], ["Mg", "2a", 0, 0, 0.3354], ["Pd", "2a", 0, 0, 0.6689], ["F", "4c", 0.1841, 0.1841, 0.174], ["F", "4c", 0.2108, 0.2108, 0.4919], ["F", "4c", 0.2071, 0.2071, 0.8419]], "relaxed_in": "r²SCAN", "starting_structure": "a calculated one from the Alexandria database"}, "values": {"magnetic_order": "antiferromagnetic", "kind_of_order_is_decided_in_this_method": false, "net_moment_μB_per_formula_unit": 0.0, "site_moments_μB": {"Cu": [0.77, -0.77], "Pd": [1.39, -1.39], "F1": [0.05, -0.05], "F3": [0.09, -0.09]}, "list_of_orders": [{"order": "the ground state's order (spins opposed in none of the Cu–Pd pairs at 3.22 Å, all at 3.71 Å and none of the Cu–Cu pairs at 4.72 Å)", "energy_meV_per_magnetic_atom": -14.7}, {"order": "spins opposed in none of the Cu–Pd pairs at 3.22 Å, half at 3.71 Å and all of the Cu–Cu pairs at 4.72 Å", "energy_meV_per_magnetic_atom": -14.1}, {"order": "Cu opposed to Pd (spins opposed in all of the Cu–Pd pairs at 3.22 Å, all at 3.71 Å and none of the Cu–Cu pairs at 4.72 Å)", "energy_meV_per_magnetic_atom": -14.1}, {"order": "parallel spins", "energy_meV_per_magnetic_atom": 0}]}, "ground_state": {"method": "r²SCAN", "program": "dft", "energy_above_hull_meV_per_atom": 39}, "notes_on_the_results": {"notes": ["By their coarse meshes of k-points, the list's energies can be several meV off.", "The magnetic order is undecided, since the lowest states are too close to rank with confidence. One of them has a net moment of 1.0 μB per formula unit, and the values are for another. Spins are parallel out to 3.21 Å, and opposed in all of the Cu–Pd pairs at 3.72 Å and in none of the Cu–Cu pairs at 4.72 Å. The spins form alternating (100) layers, 2.4 Å apart.", "This is the lowest state found from 16 collinear starts. The list's distances and energies, per Cu or Pd atom, are from rougher runs with fewer k-points, on the structure relaxed from parallel spins. With the two compared states relaxed and with the full k-points, this state lies 16.4 meV per Cu or Pd atom below parallel spins. The list leaves out further states, from −11.9 up.", "Without a U, the gap in r²SCAN of a compound with moments on an open d shell can be several times too narrow."]}}